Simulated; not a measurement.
{"formula": "HfCrSi", "space_group": "P4/nmm", "property": "relaxed structure and formation energy", "method": {"name": "r²SCAN", "program": "dft", "known_error": "On magnetic metals in our tests, it missed measured formation enthalpies by 0.08 eV per atom and volumes by 2% on average. Its competing phases and elements may have used any of our builds. Put on one zero, their energies agreed within 0.13 meV per atom in nine of ten, but about one magnetic run in fifty ended in another state."}, "notes": ["A learned potential took the relaxation's first steps, and DFT finished it. No distortion of lower symmetry was looked for, except any that an order of spins or orbitals brings, so the crystal may be unstable against one.", "The values with spin–orbit coupling rest on a further run, with no atom moved and the spins started along c. All the others leave it out.", "The hull is built from a list of measured and predicted phases of these elements, in the same method. Most of those were relaxed by a learned potential and then loosely by DFT, which in a few left the potential's cell as it was.", "In our tests the cohesive energies of 22 transition metals missed by 0.4 eV per atom on average, and a compound carries its elements' errors in proportion.", "The states at the Fermi level are averaged over about 0.1 eV.", "The formation energy is relative to hcp Hf, antiferromagnetic bcc Cr and diamond Si.", "r²SCAN puts the magnetic metals Cr, Fe and Co too low in energy beside many of their compounds, so one that has been made can seem unstable, most of all where that element is among its competing phases. In our tests, the formation energies of CoSb, Co₂P, Zr₂Co, HfCo₂, FeGe, FeSi and Cr₃Si lay about 0.1 to 0.2 eV per atom above measured ones, but those of Pt's alloys with Cr or Fe (CrPt₃, FePt, FePt₃ and Fe₃Pt) lay about as far below.", "r²SCAN can give a metal moments that are too large, or that the real one lacks, and can choose the wrong order.", "r²SCAN's large moments on Cr made several metals' volumes over 5% too large in our tests."], "values": {"formation_energy_eV_per_atom": -0.609, "energy_above_hull_meV_per_atom": 0, "cohesive_energy_eV_per_atom": 5.45, "band_gap_eV": 0.0, "states_at_fermi_level_per_eV_per_atom": 0.41, "unenhanced_sommerfeld_coefficient_mJ_per_K2_per_mol_of_atoms": 0.96, "density_g_per_cm3": 8.94, "volume_Å3_per_atom": 16.02, "magnetic_order": "antiferromagnetic", "kind_of_order_is_decided_in_this_method": true, "net_moment_μB_per_formula_unit": 0.0, "formation_energy_with_spin_orbit_eV_per_atom": -0.61, "band_gap_with_spin_orbit_eV": 0.0, "states_at_fermi_level_with_spin_orbit_per_eV_per_atom": 0.41, "dimensions_of_bonding": 3, "is_polar": false, "nearest_neighbours_Å": {"Cr–Si": 2.55, "Hf–Si": 2.72}, "neighbours": {"Hf": "5 Si (4 at 2.72 and 1 at 2.76 Å), 4 Cr at 3.10 Å and 8 Hf (4 at 3.31 and 4 at 3.71 Å)", "Cr": "4 Si at 2.55 Å, 4 Cr at 2.62 Å and 4 Hf at 3.10 Å [cuboctahedron]", "Si": "4 Cr at 2.55 Å and 5 Hf (4 at 2.72 and 1 at 2.76 Å)"}, "shortest_distances_of_other_pairs_Å": {"Si–Si": 3.71}, "lowest_mixture_of_other_formulas": [{"formula": "HfSi", "space_group": "Pnma", "share_of_atoms": 0.667, "formation_energy_eV_per_atom": -0.857, "structure_is_from": "the Materials Project"}, {"formula": "Cr", "share_of_atoms": 0.333}], "energy_above_that_mixture_meV_per_atom": -38}, "structure": {"origin_choice": 2, "cell": {"a": 3.709, "c": 6.986}, "sites": [["Hf", "2c", 0.25, 0.25, 0.3554], ["Cr", "2a", 0.75, 0.25, 0], ["Si", "2c", 0.25, 0.25, 0.7501]], "relaxed_in": "r²SCAN", "before_relaxation": {"source": "a guess, made by putting other elements into another crystal's structure, and relaxing or resizing it with learned potentials", "space_group": "P4/nmm", "origin_choice": 2, "cell": {"a": 3.623, "c": 6.893}, "sites": [["Hf", "2c", 0.25, 0.25, 0.356], ["Cr", "2a", 0.75, 0.25, 0], ["Si", "2c", 0.25, 0.25, 0.7611]]}}, "notes_on_the_results": {"notes": ["Another structure of this formula, one from the Materials Project in space group Pnma, lies 11 meV per atom above the crystal.", "The relaxed crystal is itself among the listed phases, one built by analogy with a form of HfVSi."]}, "run_times": {"relaxation_and_ground_state": ["The learned potential PET-OMat, first guess at the structure, which DFT may not use (6 atoms): 8 s on 4 vCPUs (Intel Xeon).", "r²SCAN single point, 29 runs: from 9 s (6 atoms, 384 k-points, light settings) to 51 s (12 atoms, 192 k-points, spin-polarised, light settings) on 4 vCPUs (Intel Xeon), summing to 10 min.", "r²SCAN single point, 8 runs (spin-polarised): from 10 s to 75 s (both of those: 12 atoms, 250 k-points, light settings) on 16 vCPUs, summing to 4.6 min.", "r²SCAN relaxation, 9 runs (spin-polarised): from 5 s (6 atoms, 384 k-points, 2 steps) to 55 s (24 atoms, 100 k-points, 7 steps) on 16 vCPUs, summing to 3.6 min.", "r²SCAN single point with band energies (12 atoms, 484 k-points, bands at 141 k-points, spin-polarised): 38 s on 16 vCPUs (Intel Xeon).", "r²SCAN single point with density of states (12 atoms, 128 k-points, 1,024-point k-mesh for the density of states, spin-polarised): 21 s on 16 vCPUs (Intel Xeon).", "r²SCAN+SOC single point with density of states (12 atoms, 128 k-points, 1,024-point k-mesh for the density of states): 28 s on 16 vCPUs (AMD EPYC).", "Together these used 3.2 vCPU-hours."]}}